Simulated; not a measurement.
{"formula": "Sc2W3O12", "space_group": "Pbcn", "property": "vacancy", "of": {"defect": "Sc vacancy", "charge": 0}, "method": {"name": "r²SCAN supercell, relaxed in a fixed cell", "program": "dft", "known_error": "In 25 pure metals the vacancy's energy was 0.3 eV from the measured one on average and up to 1.1 eV off, and five vacancies other than O's in compounds with a gap were 0.2 to 1.1 eV too low; no alloy or metallic compound was checked, and of magnetic compounds only two oxides, whose O vacancies were 0.3 and 0.9 eV too high."}, "notes": ["Only the neutral defect was calculated, though in a crystal with a gap a charged one may cost less.", "The values leave out spin–orbit coupling.", "The remaining notes are on the crystal's structure and ground state.", "In a wide-gap oxide of Ti, V, Nb, Ta, Mo or W, the gap in r²SCAN is typically 0 to 15% below the measured edge of absorption, by our tests."], "structure": {"cell": {"a": 13.365, "b": 9.621, "c": 9.718}, "sites": [["Sc", "8d", 0.119, 0.2493, 0.0342], ["W", "4c", 0, 0.9755, 0.25], ["W", "8d", 0.1444, 0.3959, 0.3809], ["O", "8d", 0.0275, 0.3216, 0.4247], ["O", "8d", 0.0604, 0.1301, 0.8742], ["O", "8d", 0.0904, 0.0828, 0.1689], ["O", "8d", 0.1397, 0.4219, 0.9081], ["O", "8d", 0.1692, 0.3634, 0.2044], ["O", "8d", 0.2392, 0.3212, 0.4853]], "relaxed_in": "r²SCAN", "starting_structure": "a measured one from the Crystallography Open Database"}, "values": {"formation_energy_with_its_atom_put_in_its_element_eV": null, "element_as": null, "change_of_net_moment_muB": null}, "ground_state": {"method": "r²SCAN", "program": "dft", "energy_above_hull_meV_per_atom": 0, "magnetic_order": "none"}, "notes_on_the_results": {"notes": ["Its energy isn't settled. Of the 104 atoms over 5.1 Å away, it moves 4 by more than the 0.5 Å that is allowed. The largest such move is O's 0.76 Å, so the supercell may be too small for it, or the crystal unstable. In a supercell of 136 atoms that repeats every 13.7 Å, the calculation gave 15.75 eV for the vacancy, against hcp Sc (space group P6_3/mmc, ferromagnetic in r²SCAN, unlike the real metal; the moments lower that metal by about 40 meV per Sc atom). The cell's net moment changed by 1.00 μB. A lone vacancy's energy in this crystal may be very different, so nothing here counts as a value. A learned potential (PET-OMat) gave DFT its first guess. Four further starting structures for DFT had a new bond between two of the vacancy's anions. Those gave no clearly lower form."]}, "run_times": {"this_property": ["The learned potential PET-OMat, relaxations of a supercell with a vacancy (135 atoms, 1 defect position): 7.9 min on 16 vCPUs (Intel Xeon).", "r²SCAN relaxation in a fixed cell, 15 runs (4 k-points): from 1.8 min (136 atoms, 8 steps) to 24 min (135 atoms, spin-polarised, 39 steps) on 16 vCPUs (AMD EPYC), summing to 1.7 h.", "r²SCAN single point, 21 runs: from 20 s (68 atoms, 8 k-points) to 3.6 min (135 atoms, 4 k-points, spin-polarised) on 16 vCPUs (AMD EPYC), summing to 44 min.", "Together these used 42 vCPU-hours.", "Its runs, timed or not, include those on the perfect crystal, but not any shared ones behind its element's energy."]}}